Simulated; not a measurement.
{"material": "amorphous SiO₂/largely crystalline HfO₂ with an oxide layer of 50% Mg and 50% W", "family": "dipole layers between amorphous silica and largely crystalline hafnia", "design": {"dopant": "Mg", "codopant": "W", "share": 50}, "added_cations_1e14_per_cm2": {"Mg": 3.63, "W": 3.63}, "method": "Learned potentials made this structure. NEP89 quenched the two films, and PET-MAD relaxed them, and then, with every mass set to 25 u, melted the middle of the stack at 5000 K, held it at 3200 K for 4.5 ps, cooled it to 1400 K in 9 ps and then to 100 K, and relaxed it. r²SCAN at 500 eV (PAW, Γ point, dipole correction) then relaxed it for up to 12 steps, towards 0.12 eV/Å. Atoms tagged 0 stayed where the potentials put them, and those tagged 2 moved as one body. The undoped stacks' and crystalline oxides' values were calculated beforehand in the DFT code, with the same PAW files. A threshold shift is the vacuum step of a blank, which is the same stack with a layer of HfO₂, less this stack's.", "check_against_measurements": "This method missed its check: for six elements, differences between mean shifts were 0.32 V off, where 0.25 was allowed and predicting no change gives 0.44. That supports a large change's direction, and not its size. The other quantities are unchecked. No measured shift was compared for W.", "limits": "There is no silicon channel, gate metal or fixed charge, and the layer was put at the interface by hand. The potentials have no explicit long-range electrostatics. PET-MAD's energies favour large dipoles more than r²SCAN's do, so it probably exaggerates differences between layers. The slab's free faces can set its gap. The melt's height is fixed by an assumed volume for each oxide, which the added thickness mostly repeats.", "note": "This is one small glass. Its step scatters from glass to glass by 0.6 to 1.2 V, depending on the layer, so only the mean of many is a prediction. A state's shares are as the DFT code divides it among the atoms, and another division would give other shares.", "zero_of_the_shifts": "The blank only adds HfO₂ to HfO₂, which should shift nothing, yet its vacuum step lies 0.26 ± 0.05 V from that of the stack with no layer, for an unknown cause. So the zero of these shifts is unsure by about that much, and those from the blank were mostly more negative than the measured ones. This layer's mean shift is negative from the blank and positive from the stack with no layer, so the calculation doesn't show which way it moves a threshold.", "threshold_shift_of_all_cells_V": {"mean": -0.218, "standard_error": 0.084, "cells": 128, "mean_from_the_stack_with_no_layer": 0.047}, "r2SCAN": {"vacuum_step_hafnia_less_silica_eV": 1.032, "slab_gap_eV": 2.256, "highest_filled_state_shares": {"Si": 0.0, "O": 0.95, "Hf": 0.03, "Mg": 0.0, "W": 0.01}, "lowest_empty_state_shares": {"Si": 0.02, "O": 0.4, "Hf": 0.01, "Mg": 0.0, "W": 0.57}, "threshold_shift_V": -1.428, "largest_force_left_eV_per_angstrom": 0.104, "dopants": {"Mg": {"effective_coordination_number": 3.8, "oxygen_bond_angstrom": 2.023, "share_of_its_oxygens_on_Si": 0.2, "share_of_its_oxygens_on_Hf": 0.8}, "W": {"effective_coordination_number": 5.19, "oxygen_bond_angstrom": 1.881, "share_of_its_oxygens_on_Si": 0.27, "share_of_its_oxygens_on_Hf": 0.68}}, "Si_O_Si_bridges": 40, "oxygens_on_one_Si": 16, "O_O_bonds": 0}, "structure_from_the_learned_potentials": {"cell_angstrom": [10.5, 10.5, 30.0], "elements": "Si O O Si Si Si Si O O Si Si O Si O O O O O O Si O O Si O O O O Si O Si O Si O O O O O O Si O O O Si O Si O Si Si O Si O Si Si O O Si O O O O O O O Si O Si O O O O O O O O O O Hf O O O O O O Hf Hf O Hf Hf Hf Hf O Hf O O Hf Hf Hf O O O O O O Hf Hf O O O O O O O Hf O O Hf O O O O O Hf O Hf O O O O O O O Hf O Hf O Hf Hf O O O Hf O Hf Hf O Mg O O O Mg O Mg O Mg O O W O O O W O W W O O O O", "tags": "111001111100101010001101100110101000101010111000011100101001101101110101111211211211111112111211211121221121112122111221211122121221121121112211111111111111111111111111", "positions_angstrom": [[1.397, 8.97, 17.142], [4.87, 5.276, 9.876], [3.116, 9.733, 11.533], [3.596, 3.694, 6.403], [5.059, 10.08, 8.223], [9.23, 4.423, 11.563], [9.781, 3.865, 14.519], [7.222, 0.965, 10.484], [3.708, 9.38, 15.994], [1.739, 9.852, 12.33], [6.963, 6.134, 7.99], [6.933, 4.547, 8.281], [9.635, 9.595, 10.86], [4.485, 0.013, 5.013], [3.056, 4.448, 15.121], [4.47, 0.942, 7.527], [4.835, 8.086, 13.939], [0.477, 1.61, 7.67], [4.698, 9.013, 7.075], [1.615, 8.083, 6.862], [2.325, 5.859, 10.346], [10.464, 5.923, 9.077], [4.222, 6.594, 6.356], [7.615, 0.635, 13.986], [8.507, 3.167, 10.802], [10.227, 4.294, 7.012], [6.672, 10.283, 8.39], [4.42, 8.946, 11.1], [0.286, 4.984, 15.175], [5.058, 1.201, 6.01], [9.011, 4.42, 13.148], [3.952, 9.093, 5.611], [9.966, 10.457, 9.516], [4.401, 7.62, 5.075], [2.312, 8.982, 5.653], [0.42, 6.954, 6.79], [7.999, 5.887, 15.277], [8.428, 6.353, 7.288], [5.377, 4.122, 8.882], [5.656, 6.439, 7.098], [0.529, 9.12, 11.556], [4.059, 3.789, 7.951], [0.984, 1.367, 14.001], [0.473, 2.912, 13.807], [7.456, 2.443, 9.823], [4.502, 2.638, 5.559], [7.608, 0.792, 7.491], [0.862, 3.185, 7.487], [8.03, 2.126, 8.362], [7.75, 7.063, 10.784], [1.394, 0.92, 12.485], [1.036, 5.02, 9.884], [9.959, 5.845, 7.528], [2.048, 3.235, 6.387], [6.962, 7.126, 12.192], [10.395, 0.1, 7.924], [6.899, 6.998, 9.378], [1.39, 3.783, 8.914], [3.802, 5.15, 5.755], [4.579, 9.466, 9.597], [3.558, 5.078, 17.54], [8.996, 0.065, 7.062], [10.294, 0.292, 14.407], [3.818, 5.796, 10.993], [0.916, 9.347, 7.663], [8.824, 10.091, 14.629], [5.892, 2.894, 9.799], [8.572, 5.686, 10.869], [6.688, 1.162, 6.174], [0.352, 4.478, 11.285], [2.917, 7.122, 7.271], [8.768, 8.289, 10.518], [0.706, 0.558, 20.648], [1.435, 3.414, 20.282], [0.049, 9.162, 18.063], [6.661, 0.254, 24.987], [4.948, 8.409, 17.294], [1.17, 6.44, 18.356], [8.591, 6.03, 23.347], [9.374, 2.828, 19.974], [1.388, 3.852, 17.629], [9.855, 3.99, 22.606], [7.443, 6.855, 18.885], [3.094, 3.48, 18.748], [6.791, 7.21, 14.226], [6.092, 5.151, 17.122], [1.746, 5.582, 16.564], [5.891, 6.336, 20.118], [0.088, 2.38, 21.55], [5.189, 5.83, 23.857], [6.572, 1.692, 20.239], [5.487, 2.308, 21.958], [4.558, 7.219, 18.889], [3.502, 9.422, 23.815], [6.669, 10.084, 20.146], [10.23, 5.931, 22.068], [7.528, 7.608, 22.641], [3.397, 10.445, 20.846], [1.654, 0.049, 16.959], [3.019, 1.422, 18.453], [6.574, 4.832, 24.831], [9.318, 7.089, 17.261], [0.294, 7.531, 23.111], [5.421, 9.873, 23.797], [2.646, 7.07, 19.713], [6.414, 8.277, 21.01], [7.335, 2.697, 22.898], [3.427, 7.591, 21.468], [4.012, 2.721, 20.664], [0.908, 8.262, 20.396], [1.913, 2.494, 22.732], [9.053, 7.654, 21.246], [2.666, 0.565, 22.56], [5.987, 7.901, 23.967], [6.342, 4.427, 19.897], [3.498, 0.998, 16.394], [3.423, 5.187, 20.094], [6.307, 0.286, 22.18], [4.547, 4.117, 22.834], [5.632, 9.778, 18.526], [3.435, 6.562, 24.359], [2.843, 4.073, 21.786], [3.749, 6.847, 16.078], [9.746, 7.565, 19.259], [8.47, 9.288, 23.258], [9.814, 0.822, 22.702], [4.278, 2.908, 17.021], [8.826, 2.418, 24.936], [8.757, 10.403, 11.993], [1.762, 5.656, 22.325], [4.382, 1.308, 23.384], [7.592, 3.079, 19.201], [7.687, 1.732, 17.753], [8.104, 0.946, 23.818], [6.186, 6.036, 22.111], [10.175, 9.338, 21.966], [8.228, 4.073, 24.032], [8.562, 9.714, 19.669], [8.58, 4.542, 17.842], [9.958, 5.696, 20.095], [2.385, 7.689, 23.115], [1.38, 9.62, 22.863], [7.111, 1.709, 15.848], [2.103, 10.455, 19.384], [2.342, 1.496, 14.864], [9.043, 0.04, 17.94], [5.488, 5.528, 14.474], [3.797, 4.734, 12.224], [8.344, 8.627, 14.195], [2.035, 4.662, 13.45], [2.104, 9.269, 13.796], [0.022, 4.228, 18.968], [1.432, 7.835, 15.997], [5.333, 3.902, 13.251], [6.53, 7.649, 16.333], [2.628, 8.707, 18.314], [6.905, 0.516, 12.207], [2.397, 6.622, 13.727], [6.031, 2.019, 12.527], [4.262, 7.359, 11.26], [3.178, 7.937, 14.629], [8.74, 2.977, 15.33], [4.72, 4.556, 16.013], [7.866, 6.056, 17.086], [5.436, 0.698, 15.971], [5.722, 9.65, 11.934], [8.423, 10.465, 16.142], [5.758, 3.205, 15.104]]}, "structure_after_r2SCAN": {"cell_angstrom": [10.5, 10.5, 30.0], "elements": "Si O O Si Si Si Si O O Si Si O Si O O O O O O Si O O Si O O O O Si O Si O Si O O O O O O Si O O O Si O Si O Si Si O Si O Si Si O O Si O O O O O O O Si O Si O O O O O O O O O O Hf O O O O O O Hf Hf O Hf Hf Hf Hf O Hf O O Hf Hf Hf O O O O O O Hf Hf O O O O O O O Hf O O Hf O O O O O Hf O Hf O O O O O O O Hf O Hf O Hf Hf O O O Hf O Hf Hf O Mg O O O Mg O Mg O Mg O O W O O O W O W W O O O O", "tags": "111001111100101010001101100110101000101010111000011100101001101101110101111211211211111112111211211121221121112122111221211122121221121121112211111111111111111111111111", "positions_angstrom": [[1.089, 8.922, 17.182], [4.836, 5.277, 9.89], [3.001, 9.756, 11.529], [3.596, 3.694, 6.403], [5.059, 10.08, 8.223], [9.156, 4.431, 11.555], [9.543, 3.818, 14.521], [7.149, 0.964, 10.477], [3.486, 9.318, 16.066], [1.627, 9.852, 12.349], [6.963, 6.134, 7.99], [6.933, 4.547, 8.281], [9.548, 9.606, 10.868], [4.485, 0.013, 5.013], [2.775, 4.444, 15.123], [4.47, 0.942, 7.527], [4.611, 8.065, 13.956], [0.477, 1.61, 7.67], [4.698, 9.013, 7.075], [1.615, 8.083, 6.862], [2.28, 5.873, 10.312], [10.435, 5.912, 9.078], [4.222, 6.594, 6.356], [7.449, 0.587, 14.001], [8.485, 3.165, 10.773], [10.227, 4.294, 7.012], [6.672, 10.283, 8.39], [4.317, 8.983, 11.098], [0.02, 4.946, 15.18], [5.058, 1.201, 6.01], [8.861, 4.412, 13.12], [3.952, 9.093, 5.611], [9.926, 10.442, 9.507], [4.401, 7.62, 5.075], [2.312, 8.982, 5.653], [0.42, 6.954, 6.79], [7.725, 5.835, 15.3], [8.428, 6.353, 7.288], [5.367, 4.139, 8.893], [5.656, 6.439, 7.098], [0.433, 9.106, 11.556], [4.059, 3.789, 7.951], [0.772, 1.319, 14.041], [0.22, 2.842, 13.837], [7.427, 2.425, 9.822], [4.502, 2.638, 5.559], [7.608, 0.792, 7.491], [0.862, 3.185, 7.487], [8.03, 2.126, 8.362], [7.661, 7.061, 10.81], [1.222, 0.902, 12.521], [1.001, 5.01, 9.892], [9.959, 5.845, 7.528], [2.048, 3.235, 6.387], [6.833, 7.073, 12.193], [10.395, 0.1, 7.924], [6.86, 6.997, 9.367], [1.39, 3.783, 8.914], [3.802, 5.15, 5.755], [4.518, 9.511, 9.594], [3.206, 5.021, 17.558], [8.996, 0.065, 7.062], [10.1, 0.227, 14.447], [3.762, 5.816, 10.986], [0.916, 9.347, 7.663], [8.628, 10.046, 14.696], [5.871, 2.896, 9.781], [8.514, 5.695, 10.848], [6.688, 1.162, 6.174], [0.296, 4.489, 11.296], [2.917, 7.122, 7.271], [8.654, 8.312, 10.552], [0.381, 0.54, 20.703], [1.042, 3.345, 20.318], [-0.284, 9.116, 18.074], [6.257, 0.214, 25.027], [4.683, 8.308, 17.353], [0.84, 6.414, 18.379], [8.187, 5.991, 23.387], [8.973, 2.769, 20.019], [1.016, 3.813, 17.667], [9.451, 3.95, 22.645], [7.122, 6.852, 18.895], [2.731, 3.425, 18.793], [6.566, 7.181, 14.257], [5.741, 5.166, 17.156], [1.413, 5.52, 16.626], [5.575, 6.322, 20.148], [-0.308, 2.336, 21.607], [4.785, 5.791, 23.896], [6.175, 1.663, 20.273], [5.081, 2.276, 22.014], [4.206, 7.149, 18.942], [3.098, 9.382, 23.855], [6.299, 10.066, 20.197], [9.826, 5.888, 22.117], [7.124, 7.569, 22.68], [3.04, 10.384, 20.901], [1.38, -0.011, 16.965], [2.7, 1.379, 18.497], [6.17, 4.792, 24.87], [9.038, 7.006, 17.286], [-0.11, 7.492, 23.151], [5.017, 9.833, 23.836], [2.283, 7.019, 19.766], [6.054, 8.251, 21.031], [6.931, 2.657, 22.937], [3.047, 7.538, 21.52], [3.618, 2.683, 20.707], [0.527, 8.237, 20.431], [1.509, 2.454, 22.771], [8.662, 7.6, 21.281], [2.262, 0.526, 22.599], [5.583, 7.861, 24.007], [5.996, 4.411, 19.917], [3.244, 0.944, 16.448], [2.988, 5.124, 20.119], [5.903, 0.246, 22.219], [4.143, 4.077, 22.873], [5.304, 9.736, 18.539], [3.031, 6.522, 24.398], [2.436, 4.034, 21.83], [3.555, 6.787, 16.084], [9.404, 7.52, 19.303], [8.066, 9.248, 23.298], [9.41, 0.782, 22.742], [3.98, 2.872, 17.051], [8.422, 2.378, 24.976], [8.679, 10.441, 11.992], [1.358, 5.617, 22.364], [3.978, 1.268, 23.423], [7.205, 3.024, 19.235], [7.341, 1.698, 17.761], [7.699, 0.906, 23.857], [5.787, 6.0, 22.135], [9.77, 9.293, 22.027], [7.824, 4.033, 24.072], [8.201, 9.72, 19.738], [8.203, 4.492, 17.877], [9.623, 5.662, 20.121], [1.981, 7.649, 23.154], [0.976, 9.581, 22.903], [6.838, 1.674, 15.848], [1.769, 10.418, 19.439], [2.119, 1.466, 14.911], [8.716, 0.019, 18.012], [5.25, 5.51, 14.49], [3.694, 4.759, 12.212], [8.127, 8.594, 14.241], [1.845, 4.706, 13.431], [1.957, 9.273, 13.815], [-0.356, 4.152, 19.026], [1.201, 7.788, 16.032], [5.204, 3.911, 13.275], [6.29, 7.626, 16.349], [2.29, 8.665, 18.382], [6.822, 0.524, 12.212], [2.184, 6.633, 13.719], [5.978, 2.041, 12.523], [4.176, 7.389, 11.22], [2.964, 7.908, 14.68], [8.452, 2.958, 15.29], [4.422, 4.53, 16.032], [7.557, 6.03, 17.112], [5.166, 0.684, 15.911], [5.612, 9.672, 11.942], [8.191, 10.444, 16.186], [5.488, 3.194, 15.131]]}, "run_times": ["melt and quench of 2 cells with the learned potential PET-MAD, 64 runs (168 atoms): 2,163 to 6,279 s each on 4 vCPUs (AMD EPYC, Intel Xeon).", "r²SCAN relaxation, 128 runs (168 atoms): 108 to 1,215 s each on 16 vCPUs (AMD EPYC, Intel Xeon).", "HSE06 single point, 4 runs (168 atoms): 489 to 774 s each on 16 vCPUs (AMD EPYC)."]}